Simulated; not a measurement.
{"property": "energy of a planar fault", "host": "ZnS", "host_structure": "zinc-blende", "fault": "antiphase boundary on (1 1 0)", "condition": "−2% of biaxial strain", "series": ["The antiphase boundary on (1 1 0) in zinc-blende ZnS, by biaxial strain"], "definition": "The energy is the excess over the perfect crystal, for each unit of the fault's area. The two elements change places across the boundary, so that as built like atoms bond, as many of each. As it relaxed, its two sides moved 0.9 Å sideways from the ideal structure's. The strain lies in the fault's plane, and the crystal is free along the normal.", "method": "r²SCAN, with plane waves and PAW, in a periodic cell of 64 atoms with no vacuum, and two boundaries in its 62 Å. Its structure was searched for in the unstrained neutral crystal. The learned potential PET-MAD relaxed 4 shaken starts. None of those settled as this fault. r²SCAN relaxed the ideal structure and a shake of the best, with the atoms and the cell's third vector free. No atom was added or removed. The best was then shaken and relaxed again with the biaxial strain, so a quite different form that this favours would be missed. The plane waves faded out smoothly about a cutoff of 360 eV, with Gaussian smearing of 0.01 eV, and energies are taken to zero width. It was relaxed on 7×5×1 k-points, and its energy is on 12×9×1. The DFT code's search for lower electronic states ran on each final structure, and included magnetic ones. HSE06, PBEsol and LDA repeated it as single points on r²SCAN's structures, at 300, 300 and 300 eV. The structures were scaled by 0.994 for PBEsol and 0.983 for LDA, which brings the pure host to that functional's own volume. HSE06 took the coarser mesh, and its energies add r²SCAN's change from that to the finer one. TASK gave band edges alone. There is no spin–orbit coupling, and no vibration or temperature. Neighbours are listed out to 2.85 Å, or to 1.22 times the nearest one's distance if that is more.", "known_errors": "Boundaries of this sort haven't been checked against measurements. Cells half as long again moved 14 faults' energies by 1.2 mJ/m² (0.5%) on average, and at most by 9 (2.5%). A search with about three times the starts changed none of 19 boundaries drawn at random. The effect of strain or of carriers hasn't been checked against measurements.", "doubts": ["Some of these results are doubtful; see the notes after them."], "fault_energy_mJ_per_m2": {"r2SCAN": 2667, "HSE06": 2700, "PBEsol": 2433, "LDA": 2500}, "agreement": "The methods agree on the sign. They span 267, or 10% of their mean size.", "band_edges": {"about": "These are one-electron levels of the repeated cell, with no exciton. Each shift is from the perfect crystal's edge, aligned by the atoms' potentials midway between faults, and a narrowing over the gap means that the bands overlap. r²SCAN looked for the edges at the crystal's valleys and along lines of the plane's zone, and the other functionals took its best k-points, which are in the cell's first two reciprocal vectors. A share is a level's within 4 Å of a fault's middle, where 25% of the atoms lie. A level that the fault binds weakly or repels depends on the faults' spacing. A shift away from the gap comes from the repetition, and a lone fault has none. Against 12 measured falls of an exciton's energy at stacking faults, HSE06's narrowing had a median error of 23% (0.03 eV). It was within 15% for six of seven faults in 4H-SiC and 78% too large for the (4,1) fault, and 31 to 52% too small in GaN, ZnO and GaAs. Other boundaries' levels weren't checked. Cells half as long again moved five narrowings by 0.02 eV (14%) on average, and more than doubled 3C-SiC's, which is polar.", "HSE06": {"perfect_gap_eV": 3.386, "narrowing_eV": 1.92, "last_filled_level": {"shift_eV": 1.3, "share_near_a_fault": 0.96, "k_in_the_plane": [0.5, 0.0]}, "first_empty_level": {"shift_eV": -0.62, "share_near_a_fault": 0.71, "k_in_the_plane": [0.0, 0.0]}}, "r2SCAN": {"perfect_gap_eV": 2.719, "narrowing_eV": 1.734, "last_filled_level": {"shift_eV": 1.013, "share_near_a_fault": 0.95, "k_in_the_plane": [0.5, 0.0]}, "first_empty_level": {"shift_eV": -0.72, "share_near_a_fault": 0.73, "k_in_the_plane": [0.0, 0.0]}}, "TASK": {"perfect_gap_eV": 3.887, "narrowing_eV": 2.471, "last_filled_level": {"shift_eV": 1.098, "share_near_a_fault": 0.96, "k_in_the_plane": [0.5, 0.0]}, "first_empty_level": {"shift_eV": -1.373, "share_near_a_fault": 0.86, "k_in_the_plane": [0.0, 0.0]}}, "agreement_on_the_narrowing": "The methods agree on the sign. They span 0.737, or 36% of their mean size."}, "at_the_fault_r2SCAN": {"energy_for_each_cell_of_the_plane_meV": 3284.4, "area_of_that_cell_ang2": 19.73, "on_the_coarser_mesh_mJ_per_m2": 2667, "expansion_along_the_normal_ang": 0.114, "nearest_inequivalent_atoms": [{"element": "Zn", "height_ang": -4.94, "neighbours_ang": "1 S at 2.303, 3 S at 2.309", "bader_charge_e": 0.96}, {"element": "S", "height_ang": -4.85, "neighbours_ang": "2 Zn at 2.308, 1 Zn at 2.333, 1 Zn at 2.350", "bader_charge_e": -0.96}, {"element": "S", "height_ang": -3.03, "neighbours_ang": "2 Zn at 2.292, 1 Zn at 2.303, 1 Zn at 2.341", "bader_charge_e": -0.97}, {"element": "Zn", "height_ang": -2.91, "neighbours_ang": "2 S at 2.292, 1 S at 2.350, 1 S at 2.429", "bader_charge_e": 0.97}, {"element": "S", "height_ang": -0.99, "neighbours_ang": "1 S at 2.116, 2 Zn at 2.422, 1 Zn at 2.429", "bader_charge_e": -0.53}, {"element": "Zn", "height_ang": -0.88, "neighbours_ang": "1 Zn at 2.296, 1 S at 2.341, 2 S at 2.422", "bader_charge_e": 0.53}]}, "perfect_crystal_r2SCAN": {"space_group": "F-43m (216)", "unstrained_cell_to_which_the_indices_refer": {"a_ang": 5.39, "b_ang": 5.39, "c_ang": 5.39, "alpha": 90.0, "beta": 90.0, "gamma": 90.0}, "bulk_modulus_at_fixed_shape_and_sites_GPa": 79, "unstrained_gap_eV": 2.71, "stress_xx_yy_zz_GPa_tension_positive": [-3.6, -2.5, 0.0], "atoms": [{"element": "Zn", "neighbours_ang": "2 S at 2.309, 2 S at 2.323", "bader_charge_e": 0.97}, {"element": "S", "neighbours_ang": "2 Zn at 2.309, 2 Zn at 2.323", "bader_charge_e": -0.97}]}, "structure_r2SCAN": {"space_group": "Pnnm (58)", "cell_ang": [[3.735, 0.0, 0.0], [0.0, 5.282, 0.0], [0.0, 0.0, 62.173]], "atoms_ang": ["Zn 1.866 3.066 0.861", "S -0.002 4.424 0.853", "Zn -0.002 0.426 2.787", "S 1.866 1.784 2.797", "Zn 1.866 3.065 4.738", "S -0.002 4.423 4.720", "Zn -0.002 0.428 6.648", "S 1.866 1.785 6.678", "Zn 1.866 3.064 8.628", "S -0.002 4.421 8.576", "Zn -0.002 0.433 10.489", "S 1.866 1.786 10.580", "Zn 1.866 3.105 12.525", "S -0.002 4.427 12.399", "Zn -0.002 0.074 14.548", "S 1.866 1.611 14.441", "S 1.866 2.354 16.423", "Zn -0.002 3.892 16.316", "S -0.002 -0.462 18.465", "Zn 1.866 0.861 18.339", "S 1.866 2.179 20.284", "Zn -0.002 3.533 20.375", "S -0.002 -0.455 22.288", "Zn 1.866 0.901 22.236", "S 1.866 2.180 24.186", "Zn -0.002 3.538 24.216", "S -0.002 -0.457 26.144", "Zn 1.866 0.900 26.126", "S 1.866 2.182 28.067", "Zn -0.002 3.540 28.077", "S -0.002 -0.458 30.011", "Zn 1.866 0.899 30.003", "S 1.866 2.183 31.940", "Zn -0.002 3.540 31.947", "S -0.002 -0.459 33.884", "Zn 1.866 0.898 33.873", "S 1.866 2.184 35.807", "Zn -0.002 3.542 35.824", "S -0.002 -0.461 37.765", "Zn 1.866 0.897 37.735", "S 1.866 2.186 39.662", "Zn -0.002 3.543 39.715", "S -0.002 -0.462 41.667", "Zn 1.866 0.892 41.576", "S 1.866 2.179 43.485", "Zn -0.002 3.502 43.612", "S -0.002 -0.287 45.528", "Zn 1.866 1.251 45.634", "Zn 1.866 2.715 47.403", "S -0.002 4.253 47.509", "Zn -0.002 0.464 49.425", "S 1.866 1.786 49.552", "Zn 1.866 3.074 51.462", "S -0.002 4.428 51.371", "Zn -0.002 0.423 53.322", "S 1.866 1.779 53.375", "Zn 1.866 3.069 55.303", "S -0.002 4.427 55.273", "Zn -0.002 0.424 57.213", "S 1.866 1.782 57.230", "Zn 1.866 3.067 59.164", "S -0.002 4.425 59.154", "Zn -0.002 0.425 61.090", "S 1.866 1.783 61.098"]}, "notes_on_the_results": {"doubts": ["This boundary is only metastable. "]}, "run_times": ["r²SCAN relaxation of the perfect crystal, in the DFT code (2 atoms): 7 s on 8 vCPUs (AMD EPYC).", "a search of a boundary's structures on the learned potential PET-MAD (64 atoms): 38 s on 16 vCPUs (AMD EPYC).", "r²SCAN relaxation of a fault, with single points of it and of the perfect crystal, in the DFT code (64 atoms): 971 s on 16 vCPUs (AMD EPYC 9755).", "r²SCAN relaxation of a fault under its strain or carriers, with single points of it and of the perfect crystal, in the DFT code (64 atoms): 1,922 s on 16 vCPUs (Intel Xeon).", "HSE06 single points on r²SCAN's structures, in the DFT code (64 atoms): 589 s on 16 vCPUs (Intel Xeon).", "PBEsol search for the perfect crystal's volume, in the DFT code (2 atoms): 4 s on 8 vCPUs (AMD EPYC).", "PBEsol single points on r²SCAN's structures, in the DFT code (64 atoms): 124 s on 16 vCPUs (AMD EPYC).", "LDA search for the perfect crystal's volume, in the DFT code (2 atoms): 4 s on 8 vCPUs (AMD EPYC).", "LDA single points on r²SCAN's structures, in the DFT code (64 atoms): 153 s on 16 vCPUs (AMD EPYC).", "TASK single points on r²SCAN's structures, in the DFT code (64 atoms): 143 s on 32 vCPUs (AMD EPYC)."]}